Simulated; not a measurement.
{"formula": "MgHfO3", "space_group": "R-3", "property": "spin–orbit splittings at the band edges", "method": {"name": "r²SCAN with spin–orbit coupling", "program": "dft", "known_error": "In our tests on 11 semiconductors with no atom heavier than tellurium, r²SCAN's split-off energies were typically 5% under the measured ones (in Carrier and Wei, arXiv:cond-mat/0403409), while its gaps are usually too narrow, and its spin splittings have had only one test against measurement (Sakano et al., arXiv:1205.3005)."}, "notes": ["The bands, and so the gap, were made self-consistent with spin–orbit coupling, with no atom moved.", "The crystal has an inversion, which with time reversal keeps every level twofold, so no band's spins are split.", "Coordinates of k are in the reciprocal axes of the conventional cell.", "The remaining notes are on the crystal's structure and ground state.", "The gap in r²SCAN is typically 20 to 30% too narrow, by our tests."], "caution": "The crystal's structure or ground state is in some doubt; see the notes after the results.", "structure": {"cell": {"a": 5.303, "c": 14.121}, "sites": [["Mg", "6c", 0, 0, 0.145], ["Hf", "6c", 0, 0, 0.3564], ["O", "18f", 0.0057, 0.3028, 0.2513]], "relaxed_in": "r²SCAN", "starting_structure": "a calculated one from the Alexandria database"}, "values": {"r²SCAN_gap_without_the_coupling_eV": 5.62, "r²SCAN_gap_with_the_coupling_eV": 5.61, "valence_top_at": "near k = (0.32, 0.21, 0.3)", "conduction_bottom_at": "near k = (0.22, 0.34, 0.56)", "valence_spin_splitting_meV": 0, "valence_spin_splitting_coefficient_α_eV_Å": 0, "conduction_spin_splitting_meV": 0, "conduction_spin_splitting_coefficient_α_eV_Å": 0}, "ground_state": {"method": "r²SCAN", "program": "dft", "energy_above_hull_meV_per_atom": 56, "magnetic_order": "none"}, "notes_on_the_results": {"notes": ["Without the coupling, neither edge is a threefold level that lies clear of the other bands, so no split-off energy is given.", "The remaining notes are on the crystal's structure and ground state.", "Another structure of this formula, one from Alexandria in space group R3c, lies 24 meV per atom below the crystal."]}, "run_times": {"this_property": ["r²SCAN+SOC single point with band energies (10 atoms, 98 k-points, with a search for the band edges over many further k-points): 16 s on 16 vCPUs (AMD EPYC)."]}}